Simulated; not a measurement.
{"formula": "BaMg2V2O8", "space_group": "I4_1/acd", "property": "electric field gradients and quadrupole couplings", "method": {"name": "r²SCAN", "program": "dft", "known_error": "In our tests on 74 crystals, 83 quadrupole couplings of various elements lay typically 10% from the measured ones, and within 25% four times in five, though small ones can be far off."}, "notes": ["The gradients are for atoms at rest. Vzz is the tensor's principal value of largest size. A coupling is the size of eQVzz/h, for the isotope's tabulated quadrupole moment Q (Stone, IAEA, INDC(NDS)-0833, 2021). A site's number counts its element's sites in the structure's order.", "The remaining notes are on the crystal's structure and ground state.", "In our tests on thirteen oxides of pentavalent V, the gap in r²SCAN was from 13% narrower than the measured one to 30% wider, and more often wider."], "caution": "Some of these results are doubtful; see the notes after them.", "values": {"sites": {"Ba": {"Vzz_1e21_V_per_m2": -1.07, "asymmetry": 0.0, "isotope": "137Ba", "quadrupole_coupling_size_MHz": 6.12, "highest_NQR_line_MHz": 3.06}, "Mg": {"Vzz_1e21_V_per_m2": -0.72, "asymmetry": 0.63, "isotope": "25Mg", "quadrupole_coupling_size_MHz": 3.47, "highest_NQR_line_MHz": 0.977}, "V": {"Vzz_1e21_V_per_m2": 1.22, "asymmetry": 0.94, "Vzz_axis": "at 41° to its shortest bond (to O)", "isotope": "51V", "quadrupole_coupling_size_MHz": 1.53, "highest_NQR_line_MHz": 0.297}, "O1": {"Vzz_1e21_V_per_m2": 2.25, "asymmetry": 0.49, "isotope": "17O", "quadrupole_coupling_size_MHz": 1.4, "highest_NQR_line_MHz": 0.401}, "O2": {"Vzz_1e21_V_per_m2": 2.95, "asymmetry": 0.56, "isotope": "17O", "quadrupole_coupling_size_MHz": 1.82, "highest_NQR_line_MHz": 0.519}}}, "structure": {"origin_choice": 2, "cell": {"a": 12.41, "c": 8.459}, "sites": [["Ba", "8a", 0, 0.25, 0.375], ["Mg", "16f", 0.168, 0.418, 0.125], ["V", "16e", 0.0809, 0, 0.25], ["O", "32g", 0.0017, 0.087, 0.654], ["O", "32g", 0.1588, 0.073, 0.3825]], "relaxed_in": "r²SCAN", "starting_structure": "a measured one from the Crystallography Open Database"}, "ground_state": {"method": "r²SCAN", "program": "dft", "energy_above_hull_meV_per_atom": 0, "magnetic_order": "none"}, "notes_on_the_results": {"notes": ["By Löwdin's projections, V's d orbitals hold 3.27 electrons, and dxy + dx²−y² − (dxz + dyz)/2 − dz² is −0.01, with z along the axis of Vzz. These counts move charge from anions to cations, so they compare only between sites with like neighbours, and to about 0.03 electron. A positive imbalance makes Vzz more positive, but uneven p orbitals, which aren't counted, often outweigh it.", "Where the asymmetry is near 1, Vzz's sign and axis say little."]}, "run_times": {"this_property": ["r²SCAN single point with electric field gradients (52 atoms, 81 k-points): 23 s on 16 vCPUs (AMD EPYC).", "r²SCAN single point (52 atoms, 81 k-points): 30 s on 16 vCPUs (AMD EPYC).", "Together these used 14 vCPU-minutes."]}}